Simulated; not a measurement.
{"formula": "Ba2YCu2CoO7", "space_group": "Pmmm", "property": "orbital make-up of the electronic states", "method": {"name": "r²SCAN+U (U = 3 eV on Cu and 2.3 eV on Co), with Löwdin's projections of the states", "program": "our DFT code", "known_error": "In our tests on eleven compounds of Cr to Ni, VASP's U, which acts on other orbitals than our DFT code's, gave the d states 1 to 9 points more of the valence edge, in one made the lowest empty state another band's, and moved the d states' centre up by up to 0.4 eV and the anion's p down by up to 0.6 in the five where those were compared, while another choice of orbitals often changes a share by 10 to 60% of itself."}, "notes": ["Our DFT code projects the states on free atoms' orbitals, made orthogonal by Löwdin's method, and our own script averages over energy, so counts and shares are approximate.", "A shell's centre is the mean energy of the middle 80% of its filled states, over all its element's atoms, and its marks are the means around their 10% and 90% points. Its count includes its share of the bonds, so a formally empty shell has one too.", "What a shell has below the lowest energy that is counted, as in the 2s bands of N, O and F, is left out, so its count can be short.", "Energies are from the valence-band top, and states are counted down to −12 eV, or −17 for Ba 5p. A shell may have gaps between its marks, so its centre is a mean and needn't be a level. Weight in a distant band can pull a mark far out, and the centre too.", "The U lowers the filled states of the shell that it acts on and raises the empty ones, so these figures depend on its size.", "The shares of the highest filled and the lowest empty state are means over any states that are degenerate with them. Those within 0.3 eV can differ, since a flatter band nearby can outweigh that state.", "The rest of the states lies in shells that aren't named, such as most elements' outer s, or in no orbital, as between the atoms. Most metals' empty p shells aren't projected on, so their neighbours' counts and shares take in part of that weight.", "The empty d shell of Ba is projected on for the shares, and not for the counts.", "The d shells of Ba and Y are wide enough to take in part of the neighbours' states, so their weight in the filled states can be too high.", "These states are calculated without spin–orbit coupling, which would split Ba 5p.", "The remaining notes are on the crystal's structure and ground state.", "In our tests on ten oxides and oxychlorides of divalent Cu, the gap in r²SCAN with a U missed measured ones by 0.4 eV on average, and was from 1.0 too narrow to 0.4 too wide.", "r²SCAN+U can choose the wrong magnetic order, or give one to a crystal that really has none.", "Where Cu is beyond divalent, the gap and the moments can be false: r²SCAN with a U gave both to LaCuO₃, whose films are paramagnetic metals (Wang et al., arXiv:2504.07369, 2025)."], "caution": "The crystal's structure or ground state is in some doubt; see the notes after the results.", "structure": {"cell": {"a": 3.852, "b": 3.868, "c": 11.702}, "sites": [["Ba", "2q", 0, 0, 0.3117], ["Y", "1a", 0, 0, 0], ["Cu", "2t", 0.5, 0.5, 0.1388], ["Co", "1h", 0.5, 0.5, 0.5], ["O", "1d", 0.5, 0, 0.5], ["O", "2r", 0, 0.5, 0.1223], ["O", "2s", 0.5, 0, 0.1216], ["O", "2t", 0.5, 0.5, 0.3466]], "relaxed_in": "r²SCAN+U (U = 3 eV on Cu and 2.3 eV on Co)", "starting_structure": "a calculated one from the Materials Project"}, "values": {"filled_shells": {"Ba 5p": {"electrons_per_atom": 5.9, "centre_eV": -11.06, "lower_mark_eV": -11.4, "upper_mark_eV": -9.8}, "Y 4d": {"electrons_per_atom": 1.2, "centre_eV": -3.28, "lower_mark_eV": -5.7, "upper_mark_eV": -1.5}, "Cu 3d": {"electrons_per_atom": 9.2, "centre_eV": -3.79, "lower_mark_eV": -5.6, "upper_mark_eV": -1.5}, "Co 3d": {"electrons_per_atom": 7.1, "centre_eV": -3.76, "lower_mark_eV": -5.7, "upper_mark_eV": -1.1}, "O 2p": {"electrons_per_atom": 5.2, "centre_eV": -2.54, "lower_mark_eV": -5.3, "upper_mark_eV": -0.8}}, "shares_within_0.3_eV_of_the_valence_band_top_percent": {"O 2p": 71, "Cu 3d": 14, "Co 3d": 11, "Ba 5d": 1, "the rest": 4}, "shares_within_0.3_eV_of_the_conduction_band_bottom_percent": {"Co 3d": 50, "O 2p": 29, "Ba 5d": 3, "Cu 3d": 2, "the rest": 16}, "shares_of_the_highest_filled_state_percent": {"O 2p": 74, "Cu 3d": 22, "Y 4d": 1, "the rest": 3}, "shares_of_the_lowest_empty_state_percent": {"Co 3d": 52, "O 2p": 24, "Ba 5d": 3, "Cu 3d": 1, "the rest": 19}}, "ground_state": {"method": "r²SCAN+U", "program": "our DFT code", "energy_above_hull_meV_per_atom": 24, "magnetic_order": "antiferromagnetic"}, "notes_on_the_results": {"notes": ["The highest energy at which Ba 5p holds most of the states is −10.54 eV, and the next band begins 3.65 eV above that.", "The remaining notes are on the crystal's structure and ground state.", "The electrons with a U may settle in several states, and this is the lowest that a search found in this cell."]}, "run_times": {"this_property": ["Our DFT code, r²SCAN+U single point with density of states, 2 runs (26 atoms, 108 k-points, 605-point k-mesh for the density of states, spin-polarised): 74 s to 2.0 min each on 16 vCPUs (AMD EPYC).", "Of these, the runs added for the analysis of the shells (methods run: r²SCAN+U) used 33 vCPU-minutes.", "Of these, the runs added for the analysis of the band edges (methods run: r²SCAN+U) used 20 vCPU-minutes.", "A calculation may also rest on runs that weren't added for it."]}}